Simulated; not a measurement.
{"formula": "Ta4GeC2As", "space_group": "P-6m2", "property": "Bader charges", "method": {"name": "r²SCAN, with Bader's analysis of the density", "program": "our DFT code", "known_error": "In our tests on over 100 crystals, our DFT code's and VASP's mean charges of an element differed by 0.01 e in the median, and by about 0.3 e at most, in perchlorates, where our DFT code's match a calculation with all the electrons."}, "notes": ["Sites are numbered by element in the order of the structure's list, and are given only where an element's atoms differ by 0.05 e or more.", "A Bader charge is not an oxidation state: in a salt it's usually smaller, and in an alloy it also counts how the atoms share the space.", "Our own script averages the atoms' charges, and gives any maximum of the density on a bond between two like atoms of a non-metal or metalloid to those atoms.", "Electrons between the atoms, as in an electride, count as an atom's unless the density has a maximum there.", "The values leave out spin–orbit coupling."], "structure": {"cell": {"a": 3.307, "c": 11.968}, "sites": [["Ta", "2g", 0, 0, 0.3462], ["Ta", "2h", "1/3", "2/3", 0.1576], ["Ge", "1a", 0, 0, 0], ["C", "2i", "2/3", "1/3", 0.2514], ["As", "1d", "1/3", "2/3", 0.5]], "relaxed_in": "r²SCAN", "starting_structure": "a calculated one from the Open Quantum Materials Database"}, "values": {"mean_charges_e": {"Ta": 1.57, "Ge": -1.04, "C": -2.01, "As": -1.21}, "charges_of_unlike_sites_e": {"Ta1": 1.61, "Ta2": 1.52}, "mean_basin_volumes_Å3": {"Ta": 12.7, "Ge": 19.5, "C": 11.7, "As": 19.8}}, "ground_state": {"method": "r²SCAN", "program": "our DFT code", "energy_above_hull_meV_per_atom": 5, "magnetic_order": "none"}, "run_times": {"this_property": ["Our DFT code, r²SCAN single point with Bader charges (8 atoms, 1,125 k-points): 34 s on 4 vCPUs (AMD EPYC)."]}}